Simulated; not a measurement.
{"formula": "MoRu5", "space_group": "Cm", "property": "Bader charges", "method": {"name": "r²SCAN, with Bader's analysis of the density", "program": "our DFT code", "known_error": "In our tests on over 100 crystals, our DFT code's and VASP's mean charges of an element differed by 0.01 e in the median, and by about 0.3 e at most, in perchlorates, where our DFT code's match a calculation with all the electrons."}, "notes": ["Sites are numbered by element in the order of the structure's list, and are given only where an element's atoms differ by 0.05 e or more.", "A Bader charge is not an oxidation state: in a salt it's usually smaller, and in an alloy it also counts how the atoms share the space.", "Our own script averages the atoms' charges, and gives any maximum of the density on a bond between two like atoms of a non-metal or metalloid to those atoms.", "Electrons between the atoms, as in an electride, count as an atom's unless the density has a maximum there."], "structure": {"cell": {"a": 9.806, "b": 2.722, "c": 6.395, "beta": 103.61}, "sites": [["Mo", "2a", 0, 0, 0], ["Ru", "2a", 0.0546, 0, 0.6121], ["Ru", "2a", 0.3319, 0, 0.6672], ["Ru", "2a", 0.3874, 0, 0.2811], ["Ru", "2a", 0.668, 0, 0.3378], ["Ru", "2a", 0.7243, 0, 0.9467]], "relaxed_in": "r²SCAN", "starting_structure": "a calculated one from the Alexandria database"}, "values": {"mean_charges_e": {"Mo": 0.73, "Ru": -0.15}, "charges_of_unlike_sites_e": {"Ru1": -0.09, "Ru2": -0.15, "Ru3": -0.15, "Ru4": -0.14, "Ru5": -0.2}, "mean_basin_volumes_Å3": {"Mo": 12.7, "Ru": 14.0}}, "ground_state": {"method": "r²SCAN", "program": "our DFT code", "energy_above_hull_meV_per_atom": 29, "magnetic_order": "none"}, "run_times": {"this_property": ["Our DFT code, r²SCAN single point with Bader charges (6 atoms, 1,152 k-points): 48 s on 4 vCPUs (AMD EPYC)."]}}